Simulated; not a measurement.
{"formula": "Ca3Fe2Si3O12", "space_group": "Ia-3d", "property": "Bader charges", "method": {"name": "r²SCAN+U (U = 2.5 eV on Fe), with Bader's analysis of the density", "program": "our DFT code", "known_error": "In our tests on over 100 crystals, our DFT code's and VASP's mean charges of an element differed by 0.01 e in the median, and by about 0.3 e at most, in perchlorates, where our DFT code's match a calculation with all the electrons."}, "notes": ["A Bader charge is not an oxidation state: in a salt it's usually smaller, and in an alloy it also counts how the atoms share the space.", "Our own script averages the atoms' charges, and gives any maximum of the density on a bond between two like atoms of a non-metal or metalloid to those atoms.", "The remaining notes are on the crystal's structure and ground state.", "In our tests on oxides, the gap in r²SCAN with a U missed measured ones by 0.5 eV on average, and was about as often too wide as too narrow.", "r²SCAN+U can choose the wrong magnetic order, or give one to a crystal that really has none."], "values": {"mean_charges_e": {"Ca": 1.61, "Fe": 2.0, "Si": 3.3, "O": -1.56}, "mean_basin_volumes_Å3": {"Ca": 11.1, "Fe": 7.5, "Si": 2.9, "O": 13.6}}, "structure": {"cell": {"a": 12.071}, "sites": [["Ca", "24c", 0.125, 0, 0.25], ["Fe", "16a", 0, 0, 0], ["Si", "24d", 0.375, 0, 0.25], ["O", "96h", 0.0395, 0.049, 0.6558]], "relaxed_in": "r²SCAN+U (U = 2.5 eV on Fe)", "starting_structure": "a measured one from the Crystallography Open Database"}, "ground_state": {"method": "r²SCAN+U", "program": "our DFT code", "energy_above_hull_meV_per_atom": 0, "magnetic_order": "antiferromagnetic"}, "run_times": {"this_property": ["Our DFT code, r²SCAN+U single point with Bader charges (160 atoms, 32 k-points, spin-polarised): 14 min on 16 vCPUs (AMD EPYC)."]}}